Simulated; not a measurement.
{"formula": "Ti4AuGeN2", "space_group": "P-6m2", "property": "relaxed structure and formation energy", "method": {"name": "r²SCAN", "program": "dft", "known_error": "On compounds other than oxides and halides in our tests, it missed measured formation enthalpies by 0.06 eV per atom and volumes by 1.6% on average. Its competing phases and elements may have used any of our builds. Put on one zero, their energies agreed within 0.13 meV per atom in nine of ten, but about one magnetic run in fifty ended in another state."}, "notes": ["A learned potential took the relaxation's first steps, and DFT finished it. No distortion of lower symmetry was looked for, except any that an order of spins or orbitals brings, so the crystal may be unstable against one.", "The values with spin–orbit coupling rest on a further run, with no atom moved. All the others leave it out.", "The hull is built from a list of measured and predicted phases of these elements, in the same method. Most of those were relaxed by a learned potential and then loosely by DFT, which in a few left the potential's cell as it was.", "In our tests the cohesive energies of 22 transition metals missed by 0.4 eV per atom on average, and a compound carries its elements' errors in proportion.", "The states at the Fermi level are averaged over about 0.1 eV.", "A label such as Ti1 counts that element's sites, in the structure's order.", "Our list of phases has no other structure of this formula, so none was compared."], "structure": {"cell": {"a": 3.028, "c": 13.129}, "sites": [["Ti", "2g", 0, 0, 0.3435], ["Ti", "2h", "1/3", "2/3", 0.17], ["Au", "1a", 0, 0, 0], ["Ge", "1d", "1/3", "2/3", 0.5], ["N", "2i", "2/3", "1/3", 0.2545]], "relaxed_in": "r²SCAN", "before_relaxation": {"source": "a calculated one from the Open Quantum Materials Database", "space_group": "P-6m2", "cell": {"a": 3.025, "c": 13.256}, "sites": [["Ti", "2g", 0, 0, 0.3436], ["Ti", "2h", "1/3", "2/3", 0.1699], ["Au", "1a", 0, 0, 0], ["Ge", "1d", "1/3", "2/3", 0.5], ["N", "2i", "2/3", "1/3", 0.2546]]}}, "values": {"formation_energy_eV_per_atom": -1.263, "energy_above_hull_meV_per_atom": 53, "cohesive_energy_eV_per_atom": 5.71, "band_gap_eV": 0.0, "states_at_fermi_level_per_eV_per_atom": 0.43, "unenhanced_sommerfeld_coefficient_mJ_per_K2_per_mol_of_atoms": 1.0, "density_g_per_cm3": 7.79, "volume_Å3_per_atom": 13.03, "magnetic_order": "none", "formation_energy_with_spin_orbit_eV_per_atom": -1.271, "band_gap_with_spin_orbit_eV": 0.0, "states_at_fermi_level_with_spin_orbit_per_eV_per_atom": 0.43, "dimensions_of_bonding": 3, "is_polar": false, "nearest_neighbours_Å": {"Ti–N": 2.07, "Ti–Ge": 2.7, "Ti–Au": 2.84}, "neighbours": {"Ti1": "3 N at 2.10 Å, 3 Ge at 2.70 Å and 9 Ti (3 at 2.87 and 6 at 3.03 Å)", "Ti2": "3 N at 2.07 Å, 3 Au at 2.84 Å and 9 Ti (3 at 2.87 and 6 at 3.03 Å)", "Au": "6 Ti at 2.84 Å and 6 Au at 3.03 Å [anticuboctahedron]", "Ge": "6 Ti at 2.70 Å and 6 Ge at 3.03 Å [anticuboctahedron]", "N": "6 Ti (3 at 2.07 and 3 at 2.10 Å) [NTi₆ octahedron, angles 87 to 94°]"}, "lowest_mixture_of_other_formulas": [{"formula": "Ti5Ge3N", "space_group": "P6_3/mcm", "share_of_atoms": 0.375, "formation_energy_eV_per_atom": -1.053, "structure_is_by_analogy": true}, {"formula": "Ti6N5", "space_group": "C2/m", "share_of_atoms": 0.229, "formation_energy_eV_per_atom": -1.854, "structure_is_from": "Alexandria"}, {"formula": "TiN", "space_group": "Fm-3m", "share_of_atoms": 0.208, "formation_energy_eV_per_atom": -1.943, "structure_is_from": "the Materials Project"}, {"formula": "TiAu2", "space_group": "Cmcm", "share_of_atoms": 0.188, "formation_energy_eV_per_atom": -0.489, "structure_is_from": "our own calculations"}], "energy_above_that_mixture_meV_per_atom": 53}, "notes_on_the_results": {"notes": ["Through its 3 N, each Ti shares edges with 3 Ti, and corners with 9 Ti (Ti–N–Ti 92 to 179°). That count leaves out Au and Ge.", "The formation energy is relative to ω-Ti (lower in r²SCAN than its usual form), fcc Au, diamond Ge and N₂ molecules.", "No lower state came from starting with parallel spins."]}, "run_times": {"relaxation_and_ground_state": ["The learned potential PET-MAD, first guess at the structure, which DFT may not use (8 atoms): 10 s on 4 vCPUs (Intel Xeon).", "r²SCAN single point, 5 runs (8 atoms): from 8 s (432 k-points, light settings) to 16 s (1,024 k-points) on 4 vCPUs (AMD EPYC), summing to 67 s.", "r²SCAN relaxation (8 atoms, 432 k-points, 5 steps): 15 s on 4 vCPUs (AMD EPYC).", "r²SCAN relaxation (8 atoms, 1,024 k-points, 4 steps): 13 s on 16 vCPUs (AMD EPYC).", "r²SCAN single point with band energies (8 atoms, 507 k-points, bands at 174 k-points): 30 s on 4 vCPUs (AMD EPYC).", "r²SCAN single point with density of states (8 atoms, 300 k-points, 2,400-point k-mesh for the density of states): 23 s on 4 vCPUs (AMD EPYC).", "r²SCAN+SOC single point with density of states (8 atoms, 300 k-points, 2,400-point k-mesh for the density of states): 21 s on 16 vCPUs (AMD EPYC).", "Together these used 19 vCPU-minutes."]}}